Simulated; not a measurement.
{"formula": "NiCo2Nb4Se12", "space_group": "C2/m", "property": "one free layer's structure and bands, and the energy to peel it off the crystal", "method": {"name": "r²SCAN+rVV10", "program": "dft", "known_error": "In our tests its exfoliation energies lay within the wide scatter of measurements for three crystals and 35% under the one measurement for a fourth, and of gapless layers only graphene has been compared, whose work function it put 0.3 eV too low."}, "notes": ["The layer's values leave out spin–orbit coupling.", "The shortest contact between the crystal's layers is Se–Se.", "The layer was relaxed with about 14 Å of vacuum between its images, keeping its symmetry, and wasn't tested for distortions or unstable vibrations. Its cell is converged to about 0.3% by its stress, with any steps made between relaxations in fixed cells.", "The space group and the ground state are the bulk crystal's, as are the sizes of the errors in the later notes, though their warnings about the method hold for the layer too."], "values": {"exfoliation_energy_meV_per_Å2": 22.5, "exfoliation_energy_meV_per_atom": 73, "layer_band_gap_eV": 0.0, "layer_work_function_eV": 5.42, "layer_magnetic_order": "none", "layer_thickness_between_outermost_nuclei_Å": 5.18, "layer_strain_when_freed_percent": {"least": -0.5, "greatest": -0.3}, "layer_spacing_in_the_crystal_Å": 6.51, "shortest_contact_between_layers_Å": 3.48}, "structure": {"free_layer": {"layer_group_in_its_standard_setting": "c2/m11", "cell": {"a": 3.396, "b": 17.988, "gamma": 95.42}, "columns": ["element", "x", "y", "height_Å"], "atoms": [["Ni", 0.0, 0.0, 0.0], ["Co", 0.1402, 0.2804, -1.182], ["Co", 0.8598, 0.7196, 1.182], ["Nb", 0.5729, 0.1457, -0.621], ["Nb", 0.7033, 0.4066, -0.528], ["Nb", 0.2967, 0.5934, 0.528], ["Nb", 0.4271, 0.8543, 0.621], ["Se", 0.6166, 0.2331, -2.592], ["Se", 0.1958, 0.3916, -2.414], ["Se", 0.0335, 0.067, -1.986], ["Se", 0.7754, 0.5508, -1.298], ["Se", 0.9454, 0.8907, -1.225], ["Se", 0.3613, 0.7227, -0.508], ["Se", 0.6387, 0.2773, 0.508], ["Se", 0.0546, 0.1093, 1.225], ["Se", 0.2246, 0.4492, 1.298], ["Se", 0.9665, 0.933, 1.986], ["Se", 0.8042, 0.6084, 2.414], ["Se", 0.3835, 0.7669, 2.592]], "relaxed_in": "r²SCAN+rVV10"}, "bulk_crystal": {"cell": {"a": 13.03, "b": 3.408, "c": 19.031, "beta": 108.98}, "sites": [["Ni", "2a", 0, 0, 0], ["Co", "4i", 0.2254, 0, 0.2794], ["Nb", "4i", 0.2598, 0, 0.5957], ["Nb", "4i", 0.3833, 0, 0.8545], ["Se", "4i", 0.0418, 0, 0.891], ["Se", "4i", 0.1272, 0, 0.4526], ["Se", "4i", 0.1841, 0, 0.0673], ["Se", "4i", 0.1901, 0, 0.7686], ["Se", "4i", 0.3757, 0, 0.3884], ["Se", "4i", 0.4053, 0, 0.7223]], "relaxed_in": "r²SCAN+rVV10", "starting_structure": "a calculated one from the Open Quantum Materials Database"}}, "ground_state": {"method": "r²SCAN+rVV10", "program": "dft", "energy_above_hull_meV_per_atom": 3, "magnetic_order": "none"}, "notes_on_the_results": {"notes": ["The layer's bands touch or nearly do, so in this method any gap is under 0.05 eV."]}, "run_times": {"this_property": ["r²SCAN+rVV10 single point, 14 runs (19 atoms): from 45 s to 3.4 min (both of those: 480 k-points) on 16 vCPUs, summing to 26 min.", "r²SCAN+rVV10 relaxation in a fixed cell, 4 runs (19 atoms, 48 k-points, cell with vacuum): from 39 s (7 steps) to 67 s (5 steps) on 16 vCPUs, summing to 3.5 min.", "r²SCAN+rVV10 single point with band energies, 3 runs (19 atoms, 64 k-points, cell with vacuum): from 1.8 min (bands at 51 k-points) to 2.8 min (bands at 88 k-points) on 16 vCPUs (Intel Xeon), summing to 7.2 min.", "Together these used 9.7 vCPU-hours."]}}